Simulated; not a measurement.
{"formula": "LaNi2Si2", "space_group": "I4/mmm", "property": "shifts of the vibrations at Γ with pressure", "method": {"name": "harmonic modes at Γ, from force constants by perturbation theory in r²SCAN, in cells with 2% less and more volume, with the shape and atoms relaxed", "program": "The DFT code, with our own scripts for the modes and their slopes", "known_error": "In our only test on a metal, Sb, the slope was nearly twice the measured one, while in 14 insulators without moments, half of 62 measured slopes, all under 10 cm⁻¹ per GPa, were met within 0.4."}, "notes": ["A Grüneisen parameter is −d ln ν/d ln V, and a slope is that times the frequency over the bulk modulus, both at zero pressure and 0 K.", "In our tests, two codes' Grüneisen parameters differed by up to 0.15 for lines above 170 cm⁻¹, and mostly by up to 0.4 for those from 90 to 150, and none under 90 was compared. For a line near 90 cm⁻¹ that pressure softens fast, they were −5.9 and −4.4.", "In our tests on 20 non-magnetic metals in r²SCAN, 1.5 times the k-points along each axis changed the highest line's Grüneisen parameter by 3% or less in 18, and by 10 and 14% in the other two.", "The k-points can move a metal's low modes far: in our tests a denser mesh raised one by half in one metal, and made a large imaginary one real in another."], "caution": "Some of these results are doubtful; see the notes after them.", "structure": {"cell": {"a": 4.097, "c": 9.703}, "sites": [["La", "2a", 0, 0, 0], ["Ni", "4d", 0, 0.5, 0.25], ["Si", "4e", 0, 0, 0.3647]], "relaxed_in": "r²SCAN", "starting_structure": "a calculated one from the Materials Project"}, "values": {"highest_mode_slope_cm-1_per_GPa": 3.5, "highest_mode_gruneisen_parameter": 1.28, "least_gruneisen_parameter_of_modes_from_50_cm-1": 1.09, "modes": [{"frequency_cm-1": 98, "symmetry": "Eg", "allowed_in": "Raman", "gruneisen_parameter": 2.6, "slope_cm-1_per_GPa": 2.1, "kinetic_energy_and_motion": "Ni 87%"}, {"frequency_cm-1": 148, "symmetry": "Eu", "allowed_in": "infrared", "gruneisen_parameter": 2.1, "slope_cm-1_per_GPa": 2.5, "kinetic_energy_and_motion": "La 53%, Ni 42%"}, {"frequency_cm-1": 162, "symmetry": "A2u", "allowed_in": "infrared", "gruneisen_parameter": 1.9, "slope_cm-1_per_GPa": 2.5, "kinetic_energy_and_motion": "La 55%, Ni 35%"}, {"frequency_cm-1": 177, "symmetry": "B1g", "allowed_in": "Raman", "gruneisen_parameter": 1.38, "slope_cm-1_per_GPa": 2.0, "kinetic_energy_and_motion": "Ni 100%"}, {"frequency_cm-1": 288, "symmetry": "A1g", "allowed_in": "Raman", "gruneisen_parameter": 3.17, "slope_cm-1_per_GPa": 7.5, "kinetic_energy_and_motion": "Si 100%"}, {"frequency_cm-1": 303, "symmetry": "A2u", "allowed_in": "infrared", "gruneisen_parameter": 1.09, "slope_cm-1_per_GPa": 2.7, "kinetic_energy_and_motion": "Si 72%, Ni 28%; stretches Ni–Si"}, {"frequency_cm-1": 320, "symmetry": "Eu", "allowed_in": "infrared", "gruneisen_parameter": 1.4, "slope_cm-1_per_GPa": 3.7, "kinetic_energy_and_motion": "Si 78%, Ni 20%; stretches Ni–Si"}, {"frequency_cm-1": 336, "symmetry": "Eg", "allowed_in": "Raman", "gruneisen_parameter": 1.28, "slope_cm-1_per_GPa": 3.5, "kinetic_energy_and_motion": "Si 87%; stretches Ni–Si"}], "bulk_modulus_GPa": 121, "percent_change_of_axes_for_1_percent_of_volume": {"a": 0.27, "c": 0.46}}, "ground_state": {"method": "r²SCAN", "program": "dft", "energy_above_hull_meV_per_atom": 0, "magnetic_order": "none"}, "notes_on_the_results": {"notes": ["If it's really a metal, free electrons largely hide the infrared lines.", "A separate calculation of its harmonic spectrum, by frozen waves, found no imaginary mode at its own wavevectors."]}, "run_times": {"this_property": ["r²SCAN relaxation in a fixed cell, 7 runs (5 atoms, 1,125 k-points): from 11 s (1 step) to 27 s (3 steps) on 4 vCPUs (AMD EPYC), summing to 2.0 min.", "r²SCAN DFPT Γ-point phonons with their ground state, 3 runs (5 atoms, 1,125 k-points): 1.9 to 2.1 min each on 16 vCPUs (AMD EPYC), summing to 5.9 min.", "Together these used 1.7 vCPU-hours."]}}